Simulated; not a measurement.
{"formula": "MoP2O7", "space_group": "P2_1/c", "property": "refractive index and optical absorption", "method": {"name": "r²SCAN+U by independent particles, moved to HSE06's gap, without excitons, local fields, phonons or spin–orbit coupling", "program": "dft", "known_error": "We have no test on magnets, and in our tests on 54 other crystals with direct gaps over 1.2 eV, it missed the refractive index measured below the gap by 3% on average."}, "notes": ["In a magnet one shift for all transitions is crude, and those within an ion's own shell, which colour many such crystals, are missing.", "The onsets share the error of HSE06's gap. In our one test on a magnet of a 4d or 5d metal HSE06's gap was about 2 eV wider than the measured one, and in 44 magnetic insulators of 3d metals it missed by 0.7 eV on average.", "Coordinates of k are in the reciprocal axes of the conventional cell.", "The remaining notes are on the crystal's structure and ground state.", "The gap in r²SCAN+U may be too narrow, but a U on Mo or W can also open a gap in a crystal that is really a metal.", "r²SCAN+U can choose the wrong magnetic order, or give one to a crystal that really has none."], "caution": "Some of these results are doubtful; see the notes after them.", "values": {"refractive_index_at_long_wavelengths": 1.8, "electronic_permittivity": 3.24, "refractive_index_at_589_nm": 2.01, "refractive_index_at_589_nm_by_polarisation": {"at 24° from a": 1.84, "along b": 2.02, "at 44° from c": 2.15}, "birefringence_at_long_wavelengths": 0.134, "birefringence_at_589_nm": 0.316, "abbe_number": null, "onset_of_direct_absorption_at_1_per_μm_eV": 2.06, "onset_above_band_gap_eV": 0.03, "onset_of_direct_absorption_at_10_per_μm_eV": 2.29, "direct_absorption_at_589_nm_per_μm": 2.2, "efficiency_of_an_ideal_solar_cell_0.5_μm_thick_by_direct_absorption_percent": 15.7}, "structure": {"cell": {"a": 7.232, "b": 8.374, "c": 9.535, "beta": 109.72}, "sites": [["Mo", "4e", 0.2267, 0.0056, 0.2512], ["P", "4e", 0.1756, 0.7018, 0.4473], ["P", "4e", 0.4265, 0.2392, 0.5547], ["O", "4e", 0.0448, 0.586, 0.3326], ["O", "4e", 0.139, 0.6257, 0.9014], ["O", "4e", 0.1656, 0.6751, 0.6025], ["O", "4e", 0.2969, 0.1476, 0.0997], ["O", "4e", 0.3223, 0.1809, 0.3963], ["O", "4e", 0.3915, 0.6557, 0.4515], ["O", "4e", 0.4939, 0.6006, 0.8379]], "relaxed_in": "r²SCAN+U (U = 2.7 eV on Mo)", "starting_structure": "a calculated one from the Materials Project"}, "ground_state": {"method": "r²SCAN+U", "program": "dft", "energy_above_hull_meV_per_atom": 0, "magnetic_order": "ferromagnetic"}, "notes_on_the_results": {"notes": ["Every transition is moved up by 0.32 eV, which makes the least direct gap 2.05 eV, as in HSE06. That is also its band gap, to within 0.02 eV.", "The transition across r²SCAN+U's least direct gap, at a point near k = (0.17, 0.2, −0.28), is forbidden or nearly so: its Kane energy 2|p|²/m is under 0.01 eV. The first transition at that point whose mean Kane energy is 1 eV or more lies 3.05 eV higher.", "The polarisations' onsets lie close together: their spread, from where one reaches 1 per μm to where all do, is 0.08 eV.", "Up to 9 eV, the mean ε₂, smoothed by 0.1 eV, has 5 peaks, of which the lowest in energy and the most prominent are 1.2 at 2.3 eV, 1.6 at 4.0 eV, 1.9 at 5.1 eV and 1.6 at 6.4 eV.", "Light of 589 nm lies above the direct gap, so the index there is the real part of a complex one, which we haven't tested and which can change fast with the wavelength. The mean index doesn't rise from 656 nm to 486, where it is 1.91 and 1.69, so it has no Abbe number.", "Sunlight (AM1.5G) offers 13.8 mA/cm² above the band gap of 2.03 eV, of which a film 500 nm thick on a mirror, with no reflection at its front, absorbs 9.9. With only the radiative loss of a perfect absorber with that gap, a film's efficiency would be 15.7%.", "HSE06 can hold up moments and open a false gap in a compound of a 4d or 5d metal that is really a metal, as many ruthenates and molybdates are."]}, "run_times": {"this_property": ["HSE06 single point with band energies, 2 runs (40 atoms, 20 k-points, bands at 10 k-points, spin-polarised): 1.7 to 1.8 min each on 32 vCPUs (AMD EPYC).", "PBEsol+U single point, 2 runs (40 atoms, 6 k-points, spin-polarised): 13 to 22 s each on 4 vCPUs.", "PBEsol+U search for the lowest filling of the orbitals (40 atoms, 6 k-points, spin-polarised, light settings): 5.3 min on 4 vCPUs (Intel Xeon).", "r²SCAN+U single point with independent-particle optics (40 atoms, 72 k-points, 273 bands, k·p interpolation between the k-points, spin-polarised): 2.1 min on 16 vCPUs (AMD EPYC).", "r²SCAN+U single point with independent-particle optics (40 atoms, 72 k-points, 1 k-point for the optics, 76 empty bands, spin-polarised): 1.7 min on 16 vCPUs (AMD EPYC).", "Together these used 3.3 vCPU-hours."]}}